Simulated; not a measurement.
{"formula": "Ni0.5Pd0.5Ge", "space_group": "Pnma", "property": "random alloy", "of": {"alloy": "Ni1-xPdxGe", "x": 0.5}, "method": {"name": "r²SCAN on a special quasirandom cell of 64 atoms, at 0 K and without the entropy of mixing", "program": "The DFT code, and icet 4.0 for the arrangement", "known_error": "We have no test on such alloys, and in our tests on eight alloys of two metals, the mixing energy missed the measured or fitted one by 17 meV per atom on average, and by 48 in Cu–Au."}, "notes": ["Neither end member was found to have moments, and the cell was calculated without spin."], "structure": {"cell": {"a": 5.55, "b": 3.524, "c": 6.041}, "sites": [[{"Ni": 0.5, "Pd": 0.5}, "4c", 0.0036, 0.25, 0.1928], ["Ge", "4c", 0.1885, 0.25, 0.5826]], "relaxed_in": "r²SCAN", "starting_structure": "one between the relaxed NiGe and PdGe, both begun in the structure of NiGe, which is a measured one from the Crystallography Open Database"}, "values": {"mixing_energy_meV_per_atom": 27.8, "interaction_parameter_eV_per_shared_site": 0.222, "formation_energy_eV_per_atom": -0.313, "density_g_per_cm3": 8.72, "volume_Å3_per_atom": 14.77, "volume_above_vegards_law_percent": 0.7}, "ground_state": {"method": "r²SCAN", "program": "dft", "energy_above_hull_meV_per_atom": 28}, "notes_on_the_results": {"notes": ["The mixing energy takes the end members on the cell's own k-points, and would be 28.1 meV per atom with them on their usual meshes. In our tests on small cells of metals, the k-points left errors of up to 4 meV per atom in the mixing energy.", "The structure is the supercell's average, in NiGe's symmetry, and the atoms lie up to 0.19 Å from its sites. A learned potential took the relaxation's first steps, and DFT finished it.", "The formation energy is relative to ferromagnetic fcc Ni, fcc Pd (ferromagnetic in r²SCAN, unlike the real metal; the moments lower that metal by about 10 meV per Pd atom) and diamond Ge.", "Another structure of this formula, one from the Materials Project in space group Pmc2_1, lies 14 meV per atom below the crystal. That structure has a formation energy of −0.328 eV per atom and 14.7 Å³ per atom, and is listed with 8 atoms in its primitive cell. On its own mesh of k-points, that structure's gap is zero in r²SCAN."]}, "run_times": {"this_property": ["r²SCAN single point, 5 runs (8 atoms): from 13 s (90 k-points, spin-polarised) to 27 s (320 k-points, spin-polarised, light settings) on 4 vCPUs (Intel Xeon), summing to 98 s.", "r²SCAN relaxation, 2 runs (8 atoms): 8 s (840 k-points, 5 steps) and 14 s (350 k-points, 6 steps) on 16 vCPUs.", "r²SCAN single point with band energies (8 atoms, 400 k-points, bands at 345 k-points): 7 s on 16 vCPUs (AMD EPYC).", "The learned potential PET-MAD, first guess at the structure, which DFT may not use (8 atoms): 15 s on 4 vCPUs (AMD EPYC).", "r²SCAN single point, 7 runs (8 atoms): from 9 s (240 k-points, light settings) to 64 s (960 k-points) on 4 vCPUs (AMD EPYC), summing to 3.0 min.", "r²SCAN single point (64 atoms, 120 k-points): 5.2 min on 16 vCPUs (AMD EPYC).", "r²SCAN relaxation, 3 runs (5 steps): from 10 s (8 atoms, 320 k-points) to 6.3 min (64 atoms, 4×4×4 k-mesh) on 16 vCPUs (AMD EPYC), summing to 6.7 min.", "r²SCAN single point with band energies (8 atoms, 320 k-points, bands at 292 k-points): 9 s on 16 vCPUs (AMD EPYC).", "The learned potential PET-MAD, relaxations of the shaken end members, with the choice of their supercell (64 atoms): 30 s on 4 vCPUs (AMD EPYC).", "icet and the learned potential PET-MAD, search for a special quasirandom structure, and its relaxation to start DFT from (64 atoms): 42 s on 4 vCPUs (AMD EPYC).", "Together these used 3.8 vCPU-hours.", "Its runs, timed or not, include those on its pure end members."]}}